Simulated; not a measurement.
{"formula": "ZnSnO3", "space_group": "R-3c", "property": "electric field gradients and quadrupole couplings", "method": {"name": "r²SCAN", "program": "dft", "known_error": "In our tests on 74 crystals, 83 quadrupole couplings of various elements lay typically 10% from the measured ones, and within 25% four times in five, though small ones can be far off."}, "notes": ["The gradients are for atoms at rest. Vzz is the tensor's principal value of largest size. A coupling is the size of eQVzz/h, for the isotope's tabulated quadrupole moment Q (Stone, IAEA, INDC(NDS)-0833, 2021).", "Spin–orbit coupling is left out, which can move the gradients at and beside Sn. In our tests it moved some heavy elements' by next to nothing, and Bi's in Bi₂Se₃ by over half.", "The remaining notes are on the crystal's structure and ground state.", "The gap of an oxide of Zn, Cd, In or tetravalent Sn in r²SCAN is often half the real one."], "caution": "The crystal's structure or ground state is in some doubt; see the notes after the results.", "values": {"sites": {"Zn": {"Vzz_1e21_V_per_m2": 15.7, "asymmetry": 0.0, "Vzz_axis": "along c", "isotope": "67Zn", "quadrupole_coupling_size_MHz": 46.4, "highest_NQR_line_MHz": 13.9}, "Sn": {"Vzz_1e21_V_per_m2": -0.36, "asymmetry": 0.0}, "O": {"Vzz_1e21_V_per_m2": -8.56, "asymmetry": 0.55, "isotope": "17O", "quadrupole_coupling_size_MHz": 5.3, "highest_NQR_line_MHz": 1.51}}}, "structure": {"cell": {"a": 5.306, "c": 14.04}, "sites": [["Zn", "6a", 0, 0, 0.25], ["Sn", "6b", 0, 0, 0], ["O", "18e", 0.3611, 0, 0.25]], "relaxed_in": "r²SCAN", "starting_structure": "a calculated one from the Open Quantum Materials Database"}, "ground_state": {"method": "r²SCAN", "program": "dft", "energy_above_hull_meV_per_atom": 50, "magnetic_order": "none"}, "notes_on_the_results": {"notes": ["The remaining notes are on the crystal's structure and ground state.", "Another structure of this formula, one from the Materials Project in space group R3c, lies 18 meV per atom below the crystal."]}, "run_times": {"this_property": ["r²SCAN single point with electric field gradients (10 atoms, 7×7×7 k-mesh): 6 s on 4 vCPUs (AMD EPYC)."]}}